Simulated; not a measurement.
{"formula": "Cs2MnCl4F2", "space_group": "I4/mmm", "property": "phonon spectrum", "method": {"name": "harmonic phonons by finite displacements in r²SCAN+U+rVV10", "program": "Our DFT code for the forces and phonopy 4.13 for the interpolation, with our own scripts for the force constants and sums", "known_error": "In our tests of r²SCAN, 11 of 136 crystals with a measured structure had an imaginary mode, and in 7 crystals whose lowest mode was at 20i to 73i cm⁻¹, VASP's lay within 9 cm⁻¹ of it."}, "notes": ["The force constants are from frozen waves at 5 distinct wavevectors, on a superlattice that is at least 13 Å across.", "Its magnetic state has less symmetry than its space group, as has any distortion that comes with it, which can split modes, and where it makes two kinds of one named point, the softer is listed.", "The LO–TO splitting is from Born charges and ε∞ found by perturbation theory in our DFT code with PBEsol+U, on the crystal as relaxed in PBEsol+U, with a U of 3.9 eV on Mn, so the longitudinal modes and the highest frequency are less sure than the rest.", "The optical frequencies at Γ are without the shift of the longitudinal modes.", "The zone's boundary is listed only where a wave doubles the cell.", "The dispersion's lines are in the reciprocal axes of the conventional cell, and run from Γ up to the wave that doubles the primitive cell. A point with * is interpolated, which is least sure for the lowest branches, and can make a real mode imaginary. At ζ = 0 the longitudinal modes have their shift for that direction. The moments make some equivalent directions unlike. Each line is only one of those, and its indices don't say which.", "A negative frequency is an imaginary one.", "Wavevectors q are in the reciprocal axes of the conventional cell.", "The remaining notes are on the crystal's structure and ground state.", "In our tests on five chlorides and bromides, the gap in r²SCAN with a U was up to 1.5 eV too narrow. We have tested no fluoride, whose gap may be several eV too narrow.", "r²SCAN+U+rVV10 can choose the wrong magnetic order, or give one to a crystal that really has none."], "caution": "Some of these results are doubtful; see the notes after them.", "structure": {"cell": {"a": 6.778, "c": 10.309}, "sites": [["Cs", "4d", 0, 0.5, 0.25], ["Mn", "2a", 0, 0, 0], ["Cl", "8h", 0.2393, 0.2393, 0], ["F", "4e", 0, 0, 0.1757]], "relaxed_in": "r²SCAN+U+rVV10 (U = 1.7 eV on Mn)", "starting_structure": "a calculated one, made by putting other elements into a structure from the Materials Project or the Crystallography Open Database and relaxing it with the learned potential PET-OMat"}, "values": {"has_imaginary_modes": true, "most_imaginary_frequency_cm-1": -17, "most_imaginary_at": "Γ", "highest_frequency_cm-1": 637, "optical_frequencies_at_gamma_cm-1": [-17, -17, 60, 60, 66, 84, 97, 98, 102, 147, 163, 163, 198, 216, 226, 226, 238, 255, 255, 278, 356, 357, 523, 617], "highest_longitudinal_frequency_at_gamma_cm-1": 637, "frequencies_at_zone_boundary_cm-1": {"q = (1/2, 0, 1/2)": [28, 32, 33, 35, 52, 62, 70, 75, 87, 92, 96, 102, 149, 156, 168, 192, 217, 226, 229, 246, 249, 259, 275, 344, 373, 524, 620], "q = (1/2, 1/2, 0)": [33, 34, 42, 46, 54, 66, 72, 80, 82, 85, 98, 114, 150, 161, 161, 186, 216, 226, 231, 254, 254, 254, 271, 350, 361, 523, 616], "q = (0, 0, 1)": [46, 46, 47, 47, 56, 56, 70, 83, 83, 87, 87, 91, 149, 163, 163, 199, 219, 226, 226, 238, 255, 255, 280, 357, 358, 530, 624]}, "dispersion_cm-1": {"(ζ, 0, 0)": {"ζ = 0": [-17, -17, 0, 0, 0, 60, 66, 78, 84, 97, 98, 102, 147, 163, 164, 198, 216, 226, 226, 238, 255, 255, 278, 356, 376, 523, 617], "ζ = 1/2*": [32, 34, 36, 42, 50, 51, 65, 83, 87, 88, 97, 101, 149, 156, 168, 192, 217, 226, 229, 245, 250, 259, 276, 344, 374, 524, 618], "ζ = 1": [46, 46, 47, 47, 56, 56, 70, 83, 83, 87, 87, 91, 149, 163, 163, 199, 219, 226, 226, 238, 255, 255, 280, 357, 358, 530, 624]}, "(ζ, ζ, 0)": {"ζ = 0": [-17, -17, 0, 0, 0, 60, 66, 78, 84, 97, 98, 102, 147, 163, 164, 198, 216, 226, 226, 238, 255, 255, 278, 356, 376, 523, 617], "ζ = 1/4*": [18, 24, 28, 29, 42, 56, 72, 73, 91, 91, 99, 101, 148, 162, 162, 192, 217, 226, 228, 242, 254, 258, 275, 354, 368, 523, 617], "ζ = 1/2": [33, 34, 42, 46, 54, 66, 72, 80, 82, 85, 98, 114, 150, 161, 161, 186, 216, 226, 231, 254, 254, 254, 271, 350, 361, 523, 616]}, "(0, 0, ζ)": {"ζ = 0": [-17, -17, 0, 0, 0, 60, 60, 66, 84, 97, 98, 125, 147, 163, 163, 198, 217, 226, 226, 238, 255, 255, 278, 356, 357, 523, 637], "ζ = 1/2*": [26, 26, 34, 34, 51, 57, 57, 68, 86, 92, 93, 114, 148, 163, 163, 198, 218, 226, 226, 238, 255, 255, 279, 357, 357, 527, 631], "ζ = 1": [46, 46, 47, 47, 56, 56, 70, 83, 83, 87, 87, 91, 149, 163, 163, 199, 219, 226, 226, 238, 255, 255, 280, 357, 358, 530, 624]}}, "density_of_states": {"bin_width_cm-1": 40, "percent_of_modes": [11, 18, 15, 6, 9, 12, 14, 0, 4, 3, 0, 0, 0, 4, 0, 4], "percent_imaginary": 0.2}, "mean_frequency_cm-1": null, "zero_point_energy_meV_per_atom": null, "vibrational_entropy_J_per_K_mol_atoms": null, "isochoric_heat_capacity_J_per_K_mol_atoms": null}, "ground_state": {"method": "r²SCAN+U+rVV10", "program": "our DFT code", "energy_above_hull_meV_per_atom": 31, "magnetic_order": "antiferromagnetic"}, "notes_on_the_results": {"notes": ["There are imaginary modes at 1 of the 5 wavevectors that were calculated. The lowest calculated mode is 17i cm⁻¹ at Γ. It has 67% of its kinetic energy on Cs and 24% on Cl. Cl moves furthest. So the crystal would probably distort at 0 K, unless zero-point motion prevents it. Heat can make such a structure stable, which harmonic phonons can't show.", "The sums over the modes don't count as values, since they need every mode to be real. With every imaginary mode, which is 0.2% of all, taken as a real one of the same size, the sums over the zone give a mean frequency of 185 cm⁻¹, a zero-point energy of 34.4 meV per atom, and at 298 K an entropy of 37.3 and a heat capacity of 22.7 J/(K·mol of atoms). The lowest gap in the spectrum runs from 125 to 147 cm⁻¹.", "The forces are those of its calculated antiferromagnetic order at 0 K.", "The remaining notes are on the crystal's structure and ground state.", "The crystal's relaxation began in space group Fmmm with 9 atoms in the primitive cell, and ended within 0.03 Å of the higher symmetry of space group I4/mmm."]}, "run_times": {"this_property": ["Our DFT code, r²SCAN+U+rVV10 single point, 41 runs (spin-polarised): from 10 s (18 atoms, 64 k-points) to 89 s (36 atoms, 32 k-points) on 16 vCPUs, summing to 26 min.", "Our DFT code, PBEsol+U single point (18 atoms, 32 k-points, spin-polarised): 20 s on 4 vCPUs (Intel Xeon).", "Our DFT code, PBEsol+U single point, 2 runs (18 atoms, spin-polarised): 11 s (96 k-points) and 23 s (128 k-points) on 16 vCPUs (Intel Xeon).", "Our DFT code, PBEsol+U relaxation (18 atoms, 36 k-points, spin-polarised, 5 steps): 7 s on 16 vCPUs (AMD EPYC).", "Our DFT code, PBEsol+U single point with band energies, 2 runs (18 atoms, 96 k-points, spin-polarised): 6 s (bands at 8 k-points) and 10 s (bands at 55 k-points) on 16 vCPUs (AMD EPYC).", "Our DFT code, PBEsol+U DFPT permittivity and Born charges with their ground state (18 atoms, 60 k-points, further k-points of its own for the field's response, spin-polarised): 79 s on 16 vCPUs (Intel Xeon).", "phonopy, phonon spectrum and thermal properties from given force constants (9 atoms): 3 s on 4 vCPUs (Intel Xeon).", "phonopy, phonon density of states from given force constants (9 atoms): 2 s on 4 vCPUs (Intel Xeon).", "phonopy, phonon dispersion from given force constants (9 atoms): 2 s on 4 vCPUs (Intel Xeon).", "Together these used 7.5 vCPU-hours."]}}